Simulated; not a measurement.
{"formula": "Na2Mg2US6", "space_group": "C2/m", "property": "electric field gradients and quadrupole couplings", "method": {"name": "r²SCAN", "program": "dft", "known_error": "In our tests on 74 crystals, 83 quadrupole couplings of various elements lay typically 10% from the measured ones, and within 25% four times in five, though small ones can be far off."}, "notes": ["The gradients are for atoms at rest. Vzz is the tensor's principal value of largest size. A coupling is the size of eQVzz/h, for the isotope's tabulated quadrupole moment Q (Stone, IAEA, INDC(NDS)-0833, 2021). A site's number counts its element's sites in the structure's order. The gradients are calculated with harder PAW data than usual, which can change the gradients at elements other than U by about a tenth.", "Spin–orbit coupling is left out, which can move the gradients at and beside U. In our tests it moved some heavy elements' by next to nothing, and Bi's in Bi₂Se₃ by over half.", "The remaining notes are on the crystal's structure and ground state.", "With spin–orbit coupling a gap in r²SCAN is usually too narrow, so it needn't be nearer the real one than the gap without."], "structure": {"cell": {"a": 6.503, "b": 11.194, "c": 7.041, "beta": 108.09}, "sites": [["Na", "4g", 0, 0.169, 0], ["Mg", "4h", 0, 0.3323, 0.5], ["U", "2c", 0, 0, 0.5], ["S", "4i", 0.2538, 0, 0.2865], ["S", "8j", 0.2353, 0.1638, 0.7165]], "relaxed_in": "r²SCAN", "starting_structure": "a calculated one from the Alexandria database"}, "values": {"sites": {"Na": {"Vzz_1e21_V_per_m2": -0.39, "asymmetry": 0.14, "isotope": "23Na", "quadrupole_coupling_size_MHz": 0.985, "highest_NQR_line_MHz": 0.494}, "Mg": {"Vzz_1e21_V_per_m2": 0.24, "asymmetry": 0.29, "isotope": "25Mg", "quadrupole_coupling_size_MHz": 1.17, "highest_NQR_line_MHz": 0.347}, "U": {"Vzz_1e21_V_per_m2": 4.37, "asymmetry": 0.1, "Vzz_axis": "at 46° to its shortest bond (to S)"}, "S1": {"Vzz_1e21_V_per_m2": 0.177, "asymmetry": 0.47, "isotope": "33S", "quadrupole_coupling_size_MHz": 0.296, "highest_NQR_line_MHz": 0.154}, "S2": {"Vzz_1e21_V_per_m2": -0.49, "asymmetry": 0.71, "isotope": "33S", "quadrupole_coupling_size_MHz": 0.822, "highest_NQR_line_MHz": 0.444}}}, "ground_state": {"method": "r²SCAN", "program": "dft", "energy_above_hull_meV_per_atom": 56, "magnetic_order": "none"}, "notes_on_the_results": {"notes": ["The remaining notes are on the crystal's structure and ground state.", "At its size, the gap in r²SCAN is typically 20 to 40% too narrow, by our tests, and can be under half the real one."]}, "run_times": {"this_property": ["r²SCAN single point with electric field gradients (11 atoms, 180 k-points, 800 eV cutoff): 55 s on 4 vCPUs (Intel Xeon)."]}}